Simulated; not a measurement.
{"formula": "BaAu2P4", "space_group": "Fddd", "property": "point defect", "of": {"defect": "As on P's site"}, "method": {"name": "r²SCAN supercell at one k-point, searched from several starting structures in PBEsol, corrected for its size, and set against HSE06's band edges", "program": "VASP 6.6.1, with our DFT code for the band edges and the permittivity, and pydefect 0.10.1 for the correction", "known_error": "This sort of defect wasn't checked systematically, but donors' levels deeper than 0.1 eV were 0.4 eV from measured ones on average, and anion vacancies' 0.6 eV; formation energies were 0.5 eV off for Schottky and Frenkel pairs, nearly all in halides, and a like calculation of neutral oxygen vacancies was 0.8 eV off."}, "notes": ["Charges from +2 to −2 were calculated, in a supercell of 56 atoms whose images lie 11.1 Å apart. There, at one mean-value k-point, away from Γ, VASP relaxed twelve defect structures with PBEsol, and then, with r²SCAN, the best at each charge that the defect held. A relaxation stops, often at its first step in the second functional, once it is predicted to gain under 4 meV more in the first or 8 meV in the second, and that gain is counted. One that runs out of steps may have up to 50 meV left. The size correction (after Kumagai and Oba) uses a static permittivity of 14 to 24 by axis.", "An electron that might trap itself beside it wasn't sought. Only the nearest neighbours are listed, so longer bonds may be left out."], "caution": "The crystal's structure or ground state is in some doubt; see the notes after the results.", "values": {"host_band_gap_eV": 0.69, "stable_charges": [0], "transition_levels": [], "formation_energy_with_fermi_level_at_valence_band_top_eV": {"0": 0.09}, "formation_energy_with_fermi_level_in_mid_gap_eV": 0.09, "growth_for_these_energies": {"favours_the_defect": "most", "chemical_potentials_from_elements_at_0_K_eV": {"As": -0.03, "P": -0.14}, "in_equilibrium_with": ["solid BaAu₂As₄ (structure by analogy)"]}}, "structure": {"origin_choice": 2, "cell": {"a": 6.456, "b": 9.061, "c": 22.313}, "sites": [["Ba", "8a", 0.125, 0.125, 0.125], ["Au", "16g", 0.125, 0.125, 0.2892], ["P", "32h", 0.0638, 0.0116, 0.546]], "relaxed_in": "r²SCAN", "starting_structure": "a measured one from the Crystallography Open Database"}, "ground_state": {"method": "r²SCAN", "program": "our DFT code", "energy_above_hull_meV_per_atom": 0, "magnetic_order": "none"}, "notes_on_the_results": {"notes": ["Aligned by the mean electrostatic potential, HSE06's valence-band top lies 0.24 eV below r²SCAN's, and its conduction-band bottom 0.01 eV below r²SCAN's, whose gap is 0.46 eV with the supercell's settings. These values leave out spin–orbit coupling, which widens the ground state's gap by 0.05 eV. Unless it is said below, a deep level stays put while those edges move, so its depth changes by that edge's shift.", "The defect is neutral at every Fermi level, with no level in the gap.", "At a charge of 0, it has 2 P at 2.33 Å and 1 Au at 2.46 Å, where P had 2 P at 2.21 Å and 1 Au at 2.36 Å.", "The remaining notes are on the crystal's structure and ground state.", "In r²SCAN, a gap as narrow as this crystal's is often half the real one, or less."]}, "run_times": {"this_property": ["Our DFT code, r²SCAN single point (14 atoms, 32 k-points): 8 s on 4 vCPUs (AMD EPYC).", "Our DFT code, HSE06 single point with band energies (14 atoms, 63 k-points, bands at 5 k-points): 3.9 min on 16 vCPUs (AMD EPYC).", "Our DFT code, r²SCAN single point with band energies (14 atoms, 72 k-points, bands at 4 k-points): 14 s on 4 vCPUs (AMD EPYC).", "Our DFT code, r²SCAN DFPT Γ-point phonons, permittivity and Born charges with their ground state (14 atoms, 96 k-points, 280-point k-mesh for the density and further k-points of its own for the field's response): 2.0 min on 16 vCPUs (AMD EPYC).", "Our DFT code, r²SCAN DFPT Γ-point phonons with their ground state (14 atoms, 297 k-points): 1.8 min on 16 vCPUs (AMD EPYC).", "pydefect, finite-size charge corrections, 11 runs: 2 to 3 s each on 4 vCPUs (AMD EPYC), summing to 29 s.", "Its runs, timed or not, include those on the perfect crystal, and any on an element, but not those behind its hull of competing phases."]}}